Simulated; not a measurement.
{"formula": "Sc2CoRhGa4", "space_group": "Amm2", "property": "relaxed structure and formation energy", "method": {"name": "r²SCAN", "program": "dft", "known_error": "On magnetic metals in our tests, it missed measured formation enthalpies by 0.08 eV per atom and volumes by 2% on average. Its competing phases and elements may have used any of our builds. Put on one zero, their energies agreed within 0.13 meV per atom in nine of ten, but about one magnetic run in fifty ended in another state."}, "notes": ["A learned potential took the relaxation's first steps, and DFT finished it. No distortion of lower symmetry was looked for, except any that an order of spins or orbitals brings, so the crystal may be unstable against one.", "The hull is built from a list of measured and predicted phases of these elements, in the same method. Most of those were relaxed by a learned potential and then loosely by DFT, which in a few left the potential's cell as it was.", "In our tests the cohesive energies of 22 transition metals missed by 0.4 eV per atom on average, and a compound carries its elements' errors in proportion.", "The states at the Fermi level are averaged over about 0.1 eV.", "A label such as Sc1 counts that element's sites, in the structure's order.", "The formation energy is relative to hcp Sc (ferromagnetic in r²SCAN, unlike the real metal; the moments lower that metal by about 40 meV per Sc atom), ferromagnetic fcc Co (lower in r²SCAN than its usual form), fcc Rh and α-Ga.", "Our list of phases has no other structure of this formula, so none was compared.", "r²SCAN puts the magnetic metals Cr, Fe and Co too low in energy beside many of their compounds, so one that has been made can seem unstable, most of all where that element is among its competing phases. In our tests, the formation energies of CoSb, Co₂P, Zr₂Co, HfCo₂, FeGe, FeSi and Cr₃Si lay about 0.1 to 0.2 eV per atom above measured ones, but those of Pt's alloys with Cr or Fe (CrPt₃, FePt, FePt₃ and Fe₃Pt) lay about as far below."], "caution": "Some of these results are doubtful; see the notes after them.", "structure": {"cell": {"a": 6.506, "b": 4.113, "c": 9.542}, "sites": [["Sc", "2a", 0, 0, 0], ["Sc", "2b", 0.5, 0, 0.1539], ["Co", "2a", 0, 0, 0.2807], ["Rh", "2b", 0.5, 0, 0.872], ["Ga", "4c", 0.1922, 0, 0.7116], ["Ga", "4c", 0.2937, 0, 0.4388]], "relaxed_in": "r²SCAN", "before_relaxation": {"source": "a calculated one from the Open Quantum Materials Database", "space_group": "Amm2", "cell": {"a": 6.597, "b": 4.124, "c": 9.581}, "sites": [["Sc", "2a", 0, 0, 0], ["Sc", "2b", 0.5, 0, 0.1531], ["Co", "2a", 0, 0, 0.2791], ["Rh", "2b", 0.5, 0, 0.87], ["Ga", "4c", 0.1929, 0, 0.7108], ["Ga", "4c", 0.2922, 0, 0.4382]]}}, "values": {"formation_energy_eV_per_atom": -0.652, "energy_above_hull_meV_per_atom": 41, "cohesive_energy_eV_per_atom": 4.35, "band_gap_eV": 0.0, "states_at_fermi_level_per_eV_per_atom": 0.56, "unenhanced_sommerfeld_coefficient_mJ_per_K2_per_mol_of_atoms": 1.33, "density_g_per_cm3": 6.9, "volume_Å3_per_atom": 15.96, "magnetic_order": "antiferromagnetic", "kind_of_order_is_decided_in_this_method": true, "net_moment_μB_per_formula_unit": 0.0, "dimensions_of_bonding": 3, "is_polar": true, "nearest_neighbours_Å": {"Co–Ga": 2.43, "Rh–Ga": 2.52, "Sc–Co": 2.68, "Sc–Rh": 2.69}, "neighbours": {"Sc1": "3 Co (1 at 2.68 and 2 at 2.93 Å), 10 Ga (4 at 2.87, 2 at 3.02 and 4 at 3.14 Å), 2 Rh at 3.47 Å and 2 Sc at 3.57 Å", "Sc2": "3 Rh (1 at 2.69 and 2 at 2.93 Å), 10 Ga (4 at 2.92, 2 at 3.03 and 4 at 3.20 Å), 2 Co at 3.47 Å and 2 Sc at 3.57 Å", "Co": "6 Ga (2 at 2.43 and 4 at 2.50 Å) and 3 Sc (1 at 2.68 and 2 at 2.93 Å)", "Rh": "6 Ga (2 at 2.52 and 4 at 2.54 Å) and 3 Sc (1 at 2.69 and 2 at 2.93 Å)", "Ga1": "2 Co at 2.50 Å, 2 Ga at 2.50 and 2.68 Å, 1 Rh at 2.52 Å and 5 Sc (2 at 2.92, 1 at 3.02 and 2 at 3.14 Å) [2 more Ga at 3.06 Å]", "Ga2": "1 Co at 2.43 Å, 2 Rh at 2.54 Å, 2 Ga at 2.68 Å and 5 Sc (2 at 2.87, 1 at 3.03 and 2 at 3.20 Å) [2 more Ga at 3.06 Å]"}, "shortest_distances_of_other_pairs_Å": {"Co–Rh": 3.95}, "lowest_mixture_of_other_formulas": [{"formula": "Sc3RhGa5", "space_group": "P-62m", "share_of_atoms": 0.597, "formation_energy_eV_per_atom": -0.812, "structure_is_by_analogy": true}, {"formula": "ScCo6Ga6", "space_group": "Immm", "share_of_atoms": 0.271, "formation_energy_eV_per_atom": -0.296, "structure_is_by_analogy": true}, {"formula": "ScRh2Ga", "space_group": "Fm-3m", "share_of_atoms": 0.106, "formation_energy_eV_per_atom": -1.038, "structure_is_from": "the Materials Project"}, {"formula": "Sc2Rh3Ga9", "space_group": "C2/c", "share_of_atoms": 0.026, "formation_energy_eV_per_atom": -0.7, "structure_is_from": "Alexandria"}], "energy_above_that_mixture_meV_per_atom": 41}, "notes_on_the_results": {"notes": ["Only some starts reach its moments, and DFT often gives such a metal moments that the real one lacks, so this one's may not be real."]}, "run_times": {"relaxation_and_ground_state": ["The learned potential PET-OMat, first guess at the structure, which DFT may not use (8 atoms): 9 s on 4 vCPUs (AMD EPYC).", "r²SCAN single point, 11 runs (8 atoms): from 11 s (320 k-points, light settings) to 38 s (240 k-points, spin-polarised, light settings) on 4 vCPUs (AMD EPYC), summing to 4.0 min.", "r²SCAN single point, 6 runs (16 atoms): from 10 s (150 k-points, light settings) to 81 s (384 k-points, spin-polarised) on 16 vCPUs (AMD EPYC), summing to 3.6 min.", "r²SCAN relaxation, 7 runs: from 16 s (8 atoms, 800 k-points, 4 steps) to 69 s (16 atoms, 175 k-points, spin-polarised, 5 steps) on 16 vCPUs (AMD EPYC), summing to 4.2 min.", "r²SCAN single point (16 atoms, 160 k-points, spin-polarised, light settings): 66 s on 16 vCPUs (AMD EPYC).", "r²SCAN single point with band energies (16 atoms, 384 k-points, bands at 278 k-points, spin-polarised): 2.4 min on 16 vCPUs (AMD EPYC).", "Together these used 3.3 vCPU-hours."]}}